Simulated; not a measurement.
{"formula": "SrLa(BO3)2", "space_group": "C2/c", "property": "band gap", "method": {"name": "HSE06, without phonons or spin–orbit coupling", "program": "dft", "known_error": "In our tests HSE06 left no gap in two magnets that are measured to have one of about 1 eV or more."}, "notes": ["The calculation keeps the crystal's symmetry, so it could miss a gap that needs orbitals or charges to order, or atoms to pair.", "The remaining notes are on the crystal's structure and ground state.", "r²SCAN can give a metal moments that are too large, or that the real one lacks, and can choose the wrong order."], "caution": "The crystal's structure or ground state is in some doubt; see the notes after the results.", "structure": {"cell": {"a": 8.882, "b": 9.694, "c": 6.86, "beta": 110.92}, "sites": [["Sr", "4e", 0, 0.1587, 0.25], ["La", "4e", 0, 0.6078, 0.25], ["B", "8f", 0.2458, 0.1041, 0.7236], ["O", "8f", 0.1027, 0.3852, 0.1282], ["O", "8f", 0.1525, 0.2175, 0.648], ["O", "8f", 0.1937, 0.0212, 0.1334]], "relaxed_in": "r²SCAN", "starting_structure": "a calculated one from the Alexandria database"}, "values": {"band_gap_eV": 0.0, "sizes_of_the_largest_moments_within_atomic_spheres_μB": {"O": 0.17}}, "ground_state": {"method": "r²SCAN", "program": "dft", "energy_above_hull_meV_per_atom": 122, "band_gap_eV": 0.0, "magnetic_order": "antiferromagnetic", "kind_of_order_is_decided_in_this_method": false}, "notes_on_the_results": {"notes": ["The bands touch, cross or nearly do, so any gap is under 0.05 eV.", "The band edges aren't followed once the gap has closed, so how far the bands overlap or have crossed is unknown.", "The remaining notes are on the crystal's structure and ground state.", "The magnetic order is undecided, since the lowest states are too close to rank with confidence.", "The crystal's carriers and moments are those of holes in its anions' p bands. A functional without exact exchange spreads such holes too far, and so can a hybrid on the same symmetric structure. A real crystal would probably trap them, on single anions or in bonds between two, and not be a magnetic metal."]}, "run_times": {"this_property": ["HSE06 single point with band energies (20 atoms, 60 k-points, bands at 9 k-points, spin-polarised): 93 s on 16 vCPUs (AMD EPYC)."]}}